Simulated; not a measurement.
{"formula": "CaFe2NpO6", "space_group": "P1", "property": "Bader charges", "method": {"name": "r²SCAN+U (U = 2.5 eV on Fe and 1 eV on Np), with Bader's analysis of the density", "program": "our DFT code", "known_error": "In our tests on over 100 crystals, our DFT code's and VASP's mean charges of an element differed by 0.01 e in the median, and by about 0.3 e at most, in perchlorates, where our DFT code's match a calculation with all the electrons."}, "notes": ["Sites are numbered by element in the order of the structure's list, and are given only where an element's atoms differ by 0.05 e or more.", "A Bader charge is not an oxidation state: in a salt it's usually smaller, and in an alloy it also counts how the atoms share the space.", "Our own script averages the atoms' charges, and gives any maximum of the density on a bond between two like atoms of a non-metal or metalloid to those atoms.", "The values leave out spin–orbit coupling.", "The remaining notes are on the crystal's structure and ground state.", "The ground state's moments on neptunium are the spins alone, without the orbital moments that spin–orbit coupling brings. The real moments on neptunium, and their order, may be quite different, or they may vanish.", "In our tests on oxides, the gap in r²SCAN with a U missed measured ones by 0.5 eV on average, and was about as often too wide as too narrow.", "With spin–orbit coupling a gap in r²SCAN+U is usually too narrow, so it needn't be nearer the real one than the gap without.", "r²SCAN+U can choose the wrong magnetic order, or give one to a crystal that really has none."], "values": {"mean_charges_e": {"Ca": 1.61, "Fe": 1.49, "Np": 2.78, "O": -1.23}, "charges_of_unlike_sites_e": {"O1": -1.23, "O2": -1.17, "O3": -1.26, "O4": -1.25, "O5": -1.23, "O6": -1.21}, "mean_basin_volumes_Å3": {"Ca": 11.6, "Fe": 10.0, "Np": 14.3, "O": 13.6}}, "structure": {"cell": {"a": 5.413, "b": 5.488, "c": 5.756, "alpha": 90.53, "beta": 116.39, "gamma": 119.47}, "sites": [["Ca", "1a", 0, 0, 0], ["Fe", "1a", 0.5665, 0.2755, 0.8502], ["Fe", "1a", 0.5998, 0.8217, 0.3825], ["Np", "1a", 0.9832, 0.4906, 0.4667], ["O", "1a", 0.0967, 0.2094, 0.6638], ["O", "1a", 0.1194, 0.4367, 0.2049], ["O", "1a", 0.4681, 0.8854, 0.661], ["O", "1a", 0.5232, 0.1044, 0.1712], ["O", "1a", 0.7778, 0.6874, 0.2092], ["O", "1a", 0.7949, 0.5562, 0.6864]], "relaxed_in": "r²SCAN+U (U = 2.5 eV on Fe and 1 eV on Np)", "starting_structure": "a calculated one from the Alexandria database"}, "ground_state": {"method": "r²SCAN+U", "program": "our DFT code", "energy_above_hull_meV_per_atom": 178, "magnetic_order": "ferrimagnetic"}, "run_times": {"this_property": ["Our DFT code, r²SCAN+U single point with Bader charges (10 atoms, 7×7×7 k-mesh, spin-polarised): 74 s on 16 vCPUs (Intel Xeon)."]}}